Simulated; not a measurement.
{"formula": "C13H8Cu2N2O5", "space_group": "C2/c", "property": "band gap", "method": {"name": "HSE06, without phonons or spin–orbit coupling, but for the values that name the coupling", "program": "dft", "known_error": "In our tests on 80 compounds of Cu or Ag, HSE06 missed the measured gap by 0.35 eV on average, and was usually too narrow."}, "notes": ["HSE06's band edges were sought on its k-mesh, at points where the ground state's bands lie at or near their edges, and where its own levels pointed to a narrower gap. So a place that symmetry doesn't fix is usually taken from those bands, and is only rough.", "Coordinates of k are in the reciprocal axes of the conventional cell.", "The remaining notes are on the crystal's structure and ground state.", "r²SCAN binds monovalent Cu in oxides too weakly against divalent Cu and the metal, by about 0.1 eV for each Cu atom in our test against measurement. So it makes Cu₂O unstable against CuO and Cu, though the real one is stable."], "structure": {"cell": {"a": 13.565, "b": 8.255, "c": 11.978, "beta": 95.89}, "sites": [["N", "8f", 0.1787, 0.0182, 0.4238], ["H", "8f", 0.0548, 0.4194, 0.435], ["H", "8f", 0.1543, 0.1317, 0.0558], ["H", "8f", 0.1744, 0.399, 0.848], ["H", "8f", 0.2166, 0.1735, 0.2997], ["Cu", "8f", 0.0603, 0.0459, 0.8262], ["C", "4e", 0, 0.1313, 0.25], ["C", "8f", 0.0962, 0.2493, 0.634], ["C", "8f", 0.1295, 0.4378, 0.4742], ["C", "8f", 0.1606, 0.3606, 0.575], ["C", "8f", 0.1961, 0.4636, 0.9254], ["C", "8f", 0.2089, 0.0553, 0.0215], ["C", "8f", 0.2429, 0.1137, 0.3775], ["O", "4e", 0, 0.2726, 0.25], ["O", "8f", 0.0135, 0.2077, 0.5846], ["O", "8f", 0.1318, 0.2034, 0.7304]], "relaxed_in": "r²SCAN+rVV10", "starting_structure": "a measured one from the Crystallography Open Database"}, "values": {"band_gap_eV": 3.72, "gap_type": "indirect, but nearly direct", "valence_top_at": "Γ", "conduction_bottom_at": "near k = (0.21, 0, 0.35)", "least_direct_gap_eV": 3.74, "least_direct_gap_at": "Γ", "band_gap_with_spin_orbit_eV": 3.71}, "ground_state": {"method": "r²SCAN+rVV10", "program": "dft", "energy_above_hull_meV_per_atom": 236, "band_gap_eV": 2.35, "magnetic_order": "none"}, "notes_on_the_results": {"notes": ["At their nearest, the two edges' k-points lie 0.22 Å⁻¹ apart.", "The gap with spin–orbit coupling is HSE06's, less the 0.01 eV that the coupling takes from the gap in r²SCAN on this structure.", "The remaining notes are on the crystal's structure and ground state.", "Its volume ends 6% smaller than in the measured structure from which it began. The calculation leaves out thermal and zero-point expansion."]}, "run_times": {"this_property": ["HSE06 single point with band energies (60 atoms, 18 k-points, bands at 5 k-points): 38 s on 32 vCPUs (AMD EPYC).", "r²SCAN single point, 2 runs (60 atoms): 12 s (18 k-points) and 16 s (64 k-points) on 16 vCPUs (AMD EPYC).", "r²SCAN single point with band energies, 3 runs (60 atoms, 18 k-points): from 9 s (bands at 11 k-points) to 17 s (bands at 50 k-points) on 16 vCPUs (AMD EPYC), summing to 36 s.", "r²SCAN+SOC single point with band energies (60 atoms, 18 k-points, with a search for the band edges over many further k-points): 31 s on 16 vCPUs (AMD EPYC).", "Together these used 46 vCPU-minutes.", "Of these, the runs added for a study of the band edges with spin–orbit coupling (methods run: r²SCAN, r²SCAN+SOC) used 25 vCPU-minutes.", "A calculation may also rest on runs that weren't added for it."]}}